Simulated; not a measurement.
{"formula": "CrGeMoO6", "space_group": "P4_2nm", "property": "band gap", "method": {"name": "HSE06, without phonons or spin–orbit coupling", "program": "dft", "known_error": "In our tests on 44 magnetic insulators of 3d metals, HSE06 missed the measured gap, mostly an edge of absorption, by 0.7 eV on average, and was usually too wide."}, "notes": ["An atomic sphere holds only a third to three quarters of a 4d or 5d ion's spin.", "The remaining notes are on the crystal's structure and ground state.", "The gap in r²SCAN+U may be too narrow, but a U on Mo or W can also open a gap in a crystal that is really a metal.", "r²SCAN+U can choose the wrong magnetic order, or give one to a crystal that really has none."], "caution": "Some of these results are doubtful; see the notes after them.", "values": {"band_gap_eV": 2.2, "gap_type": "indirect", "valence_top_at": "R", "conduction_bottom_at": "M", "least_direct_gap_eV": 2.38, "least_direct_gap_at": "A", "sizes_of_the_largest_moments_within_atomic_spheres_μB": {"Cr": 2.43, "Mo": 0.56}}, "structure": {"cell": {"a": 4.508, "c": 8.976}, "sites": [["Cr", "2a", 0, 0, 0], ["Ge", "2a", 0, 0, 0.335], ["Mo", "2a", 0, 0, 0.668], ["O", "4c", 0.1919, 0.1919, 0.4967], ["O", "4c", 0.1952, 0.1952, 0.1745], ["O", "4c", 0.2041, 0.2041, 0.8355]], "relaxed_in": "r²SCAN+U (U = 1 eV on Cr and 2.7 eV on Mo)", "starting_structure": "a calculated one from the Alexandria database"}, "ground_state": {"method": "r²SCAN+U", "program": "dft", "energy_above_hull_meV_per_atom": 3, "band_gap_eV": 1.42, "magnetic_order": "antiferromagnetic"}, "notes_on_the_results": {"notes": ["HSE06 can hold up moments and open a false gap in a compound of a 4d or 5d metal that is really a metal, as many ruthenates and molybdates are."]}, "run_times": {"this_property": ["HSE06 single point with band energies (18 atoms, 75 k-points, bands at 6 k-points, spin-polarised): 75 s on 16 vCPUs (AMD EPYC)."]}}